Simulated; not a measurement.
{"formula": "Na2ZnV2O7", "space_group": "P-42_1m", "property": "electric field gradients and quadrupole couplings", "method": {"name": "r²SCAN", "program": "dft", "known_error": "In our tests on 74 crystals, 83 quadrupole couplings of various elements lay typically 10% from the measured ones, and within 25% four times in five, though small ones can be far off."}, "notes": ["The gradients are for atoms at rest. Vzz is the tensor's principal value of largest size. A coupling is the size of eQVzz/h, for the isotope's tabulated quadrupole moment Q (Stone, IAEA, INDC(NDS)-0833, 2021). A site's number counts its element's sites in the structure's order.", "The remaining notes are on the crystal's structure and ground state.", "In a chromate or an alkali metal's vanadate, the gap in r²SCAN can be too wide, as four were by 15 to 23% in our tests."], "caution": "Some of these results are doubtful; see the notes after them.", "structure": {"cell": {"a": 8.248, "c": 5.062}, "sites": [["Na", "4e", 0.1639, 0.6639, 0.4915], ["Zn", "2a", 0, 0, 0], ["V", "4e", 0.3548, 0.8548, 0.0776], ["O", "2c", 0, 0.5, 0.7975], ["O", "4e", 0.3526, 0.8526, 0.7527], ["O", "8f", 0.0954, 0.171, 0.7924]], "relaxed_in": "r²SCAN", "starting_structure": "a calculated one from the Materials Project"}, "values": {"sites": {"Na": {"Vzz_1e21_V_per_m2": -0.82, "asymmetry": 0.67, "Vzz_axis": "at 38° to its shortest bond (to O)", "isotope": "23Na", "quadrupole_coupling_size_MHz": 2.06, "highest_NQR_line_MHz": 1.11}, "Zn": {"Vzz_1e21_V_per_m2": 2.2, "asymmetry": 0.0, "isotope": "67Zn", "quadrupole_coupling_size_MHz": 6.5, "highest_NQR_line_MHz": 1.95}, "V": {"Vzz_1e21_V_per_m2": -2.81, "asymmetry": 0.96, "isotope": "51V", "quadrupole_coupling_size_MHz": 3.54, "highest_NQR_line_MHz": 0.683}, "O1": {"Vzz_1e21_V_per_m2": 3.5, "asymmetry": 0.2, "isotope": "17O", "quadrupole_coupling_size_MHz": 2.17, "highest_NQR_line_MHz": 0.645}, "O2": {"Vzz_1e21_V_per_m2": 2.01, "asymmetry": 0.49, "isotope": "17O", "quadrupole_coupling_size_MHz": 1.25, "highest_NQR_line_MHz": 0.358}, "O3": {"Vzz_1e21_V_per_m2": 2.24, "asymmetry": 0.71, "isotope": "17O", "quadrupole_coupling_size_MHz": 1.39, "highest_NQR_line_MHz": 0.385}}}, "ground_state": {"method": "r²SCAN", "program": "dft", "energy_above_hull_meV_per_atom": 12, "magnetic_order": "none"}, "notes_on_the_results": {"notes": ["Where the asymmetry is near 1, Vzz's sign and axis say little."]}, "run_times": {"this_property": ["r²SCAN single point with electric field gradients (24 atoms, 128 k-points): 29 s on 4 vCPUs (AMD EPYC)."]}}